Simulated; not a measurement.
{"formula": "Pd2Au3In2", "space_group": "C2/m", "property": "Mössbauer parameters", "of": {"nucleus": "197Au"}, "method": {"name": "r²SCAN", "program": "dft", "known_error": "Those of linear gold(I) were 11 to 38% too small, and those of square-planar gold(III) up to 1.9 mm/s off, most of all where the measured one is near zero."}, "notes": ["Spin–orbit coupling is left out, which can move the gradients at and beside Au and In. In our tests it moved some heavy elements' by next to nothing, and Bi's in Bi₂Se₃ by over half."], "structure": {"cell": {"a": 8.887, "b": 4.138, "c": 6.798, "beta": 99.78}, "sites": [["Pd", "4i", 0.2877, 0, 0.8529], ["Au", "2a", 0, 0, 0], ["Au", "4i", 0.1385, 0, 0.4226], ["In", "4i", 0.4155, 0, 0.2615]], "relaxed_in": "r²SCAN", "starting_structure": "a calculated one from the Alexandria database"}, "values": {"sites": {"Au1": {"isomer_shift_mm_per_s": null, "quadrupole_splitting_mm_per_s": -1.12, "Vzz_1e21_V_per_m2": -10.3, "asymmetry": 0.42, "Vzz_axis": "at 47° to its shortest bond (to Pd)"}, "Au2": {"isomer_shift_mm_per_s": null, "quadrupole_splitting_mm_per_s": -0.76, "Vzz_1e21_V_per_m2": -7.2, "asymmetry": 0.01, "Vzz_axis": "at 47° to its shortest bond (to Au)"}}}, "ground_state": {"method": "r²SCAN", "program": "dft", "energy_above_hull_meV_per_atom": 15, "magnetic_order": "none"}, "notes_on_the_results": {"notes": ["The parameters are for atoms at rest. Velocities are for the γ ray of 77.3 keV. The splitting has the sign of eQVzz, for the ground level's tabulated quadrupole moment Q of +547 mb (Stone, IAEA, INDC(NDS)-0833, 2021). A site's number counts its element's sites in the structure's order.", "At Au1 the isomer shift comes out as +0.74 mm/s.", "At Au2 the isomer shift comes out as +0.75 mm/s.", "By Löwdin's projections in the DFT code, Au1's d orbitals hold 9.71 electrons, and dxy + dx²−y² − (dxz + dyz)/2 − dz² is −0.03, with z along the axis of Vzz; Au2's d orbitals hold 9.70 electrons, and dxy + dx²−y² − (dxz + dyz)/2 − dz² is −0.01, with z along the axis of Vzz. These counts move charge from anions to cations, so they compare only between sites with like neighbours, and to about 0.03 electron. A positive imbalance makes Vzz more positive, but uneven p orbitals, which aren't counted, often outweigh it.", "The isomer shift is against a source in Pt, from the density at the nucleus by a straight line that is fitted to the measured shifts of 12 sites. It misses those by nearly a fifth of their range, so the shift isn't given as a value."]}, "run_times": {"this_property": ["r²SCAN single point with electric field gradients (7 atoms, 3,360 k-points): 72 s on 16 vCPUs (Intel Xeon).", "r²SCAN single point with electric field gradients on a coarser k-mesh as a check (7 atoms, 1,600 k-points): 1.9 min on 4 vCPUs (Intel Xeon).", "r²SCAN single point (7 atoms, 768 k-points): 15 s on 16 vCPUs (AMD EPYC).", "Together these used 31 vCPU-minutes."]}}